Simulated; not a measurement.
{"formula": "CsAgGa2Br8", "space_group": "P-3", "property": "orbital make-up of the electronic states", "method": {"name": "r²SCAN+rVV10, with Löwdin's projections of the states", "program": "our DFT code", "known_error": "In our tests on 61 crystals, our DFT code and VASP agreed within 0.05 eV on a centre and 1 point on a share nine times in ten, but another choice of orbitals often changes a share by 10 to 60% of itself, and typically moves a centre by 0.1 eV, or by 0.3 for an early metal's d and 0.7 for a metal's p."}, "notes": ["Our DFT code projects the states on free atoms' orbitals, made orthogonal by Löwdin's method, and our own script averages over energy, so counts and shares are approximate.", "A shell's centre is the mean energy of the middle 80% of its filled states, over all its element's atoms, and its marks are the means around their 10% and 90% points. Its count includes its share of the bonds, so a formally empty shell has one too.", "Energies are from the valence-band top, and states are counted down to −12 eV, or −17 for Cs 5p, Ga 4s, Ga 4p and Br 4p. A shell may have gaps between its marks, so its centre is a mean and needn't be a level. Weight in a distant band can pull a mark far out, and the centre too.", "The shares of the highest filled and the lowest empty state are means over any states that are degenerate with them. Those within 0.3 eV can differ, since a flatter band nearby can outweigh that state.", "The empty d shell of Cs isn't projected on, so the other atoms' shares take in part of that weight.", "These states are calculated without spin–orbit coupling, which would split Br 4p and Cs 5p.", "The remaining notes are on the crystal's structure and ground state.", "r²SCAN+rVV10 puts Cu's and Ag's filled d levels too high, so such a compound's gap is typically 1 to 2 eV too narrow, and can close."], "caution": "Some of these results are doubtful; see the notes after them.", "structure": {"cell": {"a": 6.722, "c": 9.651}, "sites": [["Cs", "1a", 0, 0, 0], ["Ag", "1b", 0, 0, 0.5], ["Ga", "2d", "1/3", "2/3", 0.2506], ["Br", "2d", "1/3", "2/3", 0.0085], ["Br", "6g", -0.0035, 0.3395, 0.3251]], "relaxed_in": "r²SCAN+rVV10", "starting_structure": "a calculated one from the Alexandria database"}, "values": {"filled_shells": {"Cs 5p": {"electrons_per_atom": 6.0, "centre_eV": -7.02, "lower_mark_eV": -7.1, "upper_mark_eV": -7.0}, "Ag 4d": {"electrons_per_atom": 9.9, "centre_eV": -1.87, "lower_mark_eV": -3.1, "upper_mark_eV": -0.3}, "Ga 4s": {"electrons_per_atom": 1.0, "centre_eV": -7.55, "lower_mark_eV": -14.8, "upper_mark_eV": -5.6}, "Ga 4p": {"electrons_per_atom": 1.6, "centre_eV": null, "lower_mark_eV": null, "upper_mark_eV": -2.1}, "Br 4p": {"electrons_per_atom": 5.4, "centre_eV": -1.97, "lower_mark_eV": -4.1, "upper_mark_eV": -0.7}}, "shares_within_0.3_eV_of_the_valence_band_top_percent": {"Br 4p": 61, "Ag 4d": 37, "Ga 4p": 1, "the rest": 2}, "shares_within_0.3_eV_of_the_conduction_band_bottom_percent": {"Ga 4s": 30, "Br 4p": 28, "Ga 4p": 1, "the rest": 42}, "shares_of_the_highest_filled_state_percent": {"Br 4p": 65, "Ag 4d": 34, "the rest": 1}, "shares_of_the_lowest_empty_state_percent": {"Ga 4s": 29, "Br 4p": 24, "the rest": 47}}, "ground_state": {"method": "r²SCAN+rVV10", "program": "our DFT code", "energy_above_hull_meV_per_atom": 0, "magnetic_order": "none"}, "notes_on_the_results": {"notes": ["Part of Ga 4p lies far down, among the s bands, which pull its lower mark down to −14.6 eV, and can pull its centre too, which comes out at −6.56 eV, so neither is given as a value.", "The highest energy at which Cs 5p holds most of the states is −6.97 eV, and the next band begins 0.90 eV above that.", "The rest of the states lies in shells that aren't named, such as most elements' outer s, or in no orbital, as between the atoms. At the conduction-band bottom it is so large that the named shells are a poor description. Most metals' empty p shells aren't projected on, so their neighbours' counts and shares take in part of that weight."]}, "run_times": {"this_property": ["Our DFT code, r²SCAN+rVV10 single point with density of states (12 atoms, 75 k-points, 600-point k-mesh for the density of states): 54 s on 16 vCPUs (Intel Xeon)."]}}